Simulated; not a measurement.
{"formula": "WO2F2", "space_group": "Cmcm", "property": "band gap", "method": {"name": "HSE06, without phonons or spin–orbit coupling, but for the values that name the coupling", "program": "dft"}, "notes": ["HSE06's band edges were sought on its k-mesh, at points where the ground state's bands lie at or near their edges, and where its own levels pointed to a narrower gap. So a place that symmetry doesn't fix is usually taken from those bands, and is only rough.", "The change that spin–orbit coupling makes to the gap is from HSE06 made self-consistent with it.", "Coordinates of k are in the reciprocal axes of the conventional cell."], "structure": {"cell": {"a": 5.44, "b": 5.481, "c": 8.343}, "sites": [["W", "4c", 0, 0.1834, 0.25], ["O", "8g", 0.2485, 0.9797, 0.25], ["F", "8f", 0, 0.2532, 0.0323]], "relaxed_in": "r²SCAN+rVV10", "starting_structure": "a calculated one from the Materials Project"}, "values": {"band_gap_eV": 4.23, "gap_type": "indirect", "valence_top_at": "zone-boundary point k = (0, 1, 0)", "conduction_bottom_at": "near k = (0.14, 0, 0)", "least_direct_gap_eV": 5.53, "least_direct_gap_at": "near k = (0.2, 0, 0)", "band_gap_with_spin_orbit_eV": 4.02, "least_direct_gap_with_spin_orbit_eV": 5.27}, "ground_state": {"method": "r²SCAN+rVV10", "program": "dft", "energy_above_hull_meV_per_atom": 0, "band_gap_eV": 3.24, "band_gap_with_spin_orbit_eV": 3.03, "magnetic_order": "none"}, "notes_on_the_results": {"on_the_method": {"known_error": "In our tests on 35 oxides of early transition metals to which it gave over 4 eV, HSE06's gap was always wider than the measured one, mostly an edge of absorption, by 1.0 eV on average."}}, "run_times": {"this_property": ["HSE06 single point with band energies, 2 runs (10 atoms): 8 s (30 k-points, bands at 5 k-points) and 12 s (75 k-points, bands at 7 k-points) on 16 vCPUs (AMD EPYC).", "HSE06+SOC single point with band energies (10 atoms, 30 k-points, bands at 5 k-points): 27 s on 16 vCPUs (AMD EPYC).", "Together these used 13 vCPU-minutes."]}}